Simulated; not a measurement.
{"material": "Pnma Pd₃B(110) on I4₁md NbAs(001)", "family": "joints between two conductors", "design": {"substrate": "NbAs", "film": "Pd3B", "fit": 1}, "method": "One abrupt interface between two stoichiometric slabs in vacuum, at 0 K, with the film strained to the substrate. Indices are on the axes of each space group's standard setting. Each crystal was relaxed beforehand in r²SCAN+rVV10 in VASP. The learned potential PET-MAD ranked its faces and endings, and with D3 chose the arrangement, and but for magnetic metals and some other magnets set the film's thinning and inner displacements and each slab's far face, which DFT holds as they are. On earlier builds of our DFT code (PAW, 480 eV, dipole correction), r²SCAN+rVV10 first relaxed up to 6 Å on each side of the interface, and the same atoms of each slab alone, for up to three pairs of endings. The reported pair is the one that then had the highest work of separation less the cost of its two cuts, which is the potential's less what the bare slabs gain in DFT. The (001) of NbAs is cut with its metal outermost. Wherever its bare slab's outer plane isn't yet wholly of As, the method starts that slab again with its outer bilayer slid and turned over, so that each Nb lies over an atom of As in the next bilayer, and each As over one of Nb. The film is then joined to the substrate again. PET-MAD, with D3, tries 48 placings of the two relaxed slabs as rigid bodies, and r²SCAN+rVV10 relaxes the best. That cell ends 0.24 J/m² above the first, so the first is reported. In the reported joined cell, NbAs's outer plane is still wholly of Nb. The other bare slab is the search's own, and may not be its lowest.", "check_against_measurements": {"summary": "The works were compared with published values for 30 pairs. The 6 pairs of solid elements, whose values rest on estimated surface energies, were 0.27 J/m² off (root mean square), but the 24 of a metal on a carbide, nitride or boride, mostly measured as liquid drops and then raised by 28% (the median by which the solid metals' calculated surface energies exceed their liquids' measured surface tensions), were 1.3 J/m² too high on average, and their differences hardly beat predicting none (1.15 against 1.26 J/m²). The work functions of 41 faces, nearly all of elements, were 0.31 eV off, and 0.11 eV too low on average. Works between other compounds, and the distance, are unchecked. About a fifth of the library was added after this comparison: most of its magnets, ordered alloys and semimetals, every crystal of over 24 atoms, and those with Pr, Nd or a noble gas.", "properties": {"work of separation": {"bar": "missed, with an error in a change of 1.18 J/m², against a bar of 0.45 and 1.44 for predicting no change", "least_change_taken_as_resolved": "1.45 J/m²"}, "contact potential": {"bar": "missed, with an error in a change of 0.41 eV, against a bar of 0.30 and 0.82 for predicting no change", "least_change_taken_as_resolved": "0.45 eV"}}}, "warnings": ["Nothing tests how far the two crystals would react in time, or whether this interface could be grown. Other faces, endings or oxygen contents can give very different values."], "caution": "Some of these results are doubtful; see the notes after them.", "substrate": {"formula": "NbAs", "space_group": "I4_1md", "lattice_lengths_A": [3.454, 3.454, 11.718], "face": "(001)", "cells_in_the_ending": 1, "outer_planes_before_relaxing": "Nb, As at 1.0 Å, Nb at 2.9 Å", "on_the_relaxed_bare_face": "each element's outermost atom lies at a depth of 0.0 Å for As and 1.0 Å for Nb", "bare_work_function_eV": 4.46}, "film": {"formula": "Pd3B", "space_group": "Pnma", "lattice_lengths_A": [5.474, 7.608, 4.852], "face": "(110)", "cells_in_the_ending": 1, "outer_planes_before_relaxing": "PdB, Pd₃ at 0.6 Å, Pd at 0.8 Å, PdB at 1.2 Å", "on_the_relaxed_bare_face": "each element's outermost atom lies at a depth of 0.0 Å for Pd and 0.3 Å for B", "note": "The lattice lengths are the unstrained crystal's, and the bare levels the strained film's.", "bare_work_function_eV": 4.9}, "fit": "1 cell of Pd₃B(110) on 4 of NbAs(001), with [001] along [1-10], in 47.7 Å² and 80 atoms; the film is strained by +4.2% and +0.7% in the plane and −2.2% along its normal", "values": {"work_of_separation_J_per_m2": 2.31, "shortest_distance_across_A": 2.34, "contact_potential_eV": 0.44}, "standard_errors": {"work_of_separation_J_per_m2": 0.05, "shortest_distance_across_A": 0.08, "contact_potential_eV": 0.06}, "definitions": {"work_of_separation_J_per_m2": "The energy to part the interface into two relaxed slabs, with the film still strained.", "shortest_distance_across_A": "The shortest distance between an atom of the substrate and one of the film.", "contact_potential_eV": "The film's work function less the substrate's, on the bare faces that join.", "standard_errors": "Rough allowances for tied endings, a field in a slab, charge in r²SCAN's bands or a semimetal's gap on the k-mesh. They aren't statistical, and leave out the method's own error."}, "search": ["the learned potential PET-MAD, with D3's dispersion, relaxed 48 placings of 3 pairs of endings, and has a work of separation of 4.35 J/m² for this one, against its own bare slabs", "NbAs ends, before relaxing and in one cell of its face, in Nb, As at 1.0 Å, Nb at 2.9 Å", "Pd₃B ends, before relaxing and in one cell of its face, in PdB, Pd₃ at 0.6 Å, Pd at 0.8 Å, PdB at 1.2 Å"], "other_endings": ["ranked 0.00 J/m² behind, before the first pair was started again, was the pair with Pd₃B ending in Pd, PdB at 1.0 Å, Pd₃ at 1.5 Å, Pd at 1.8 Å", "ranked 0.18 J/m² behind, before the first pair was started again, was the pair with Pd₃B ending in B, Pd₃ at 0.4 Å, Pd at 0.7 Å, PdB at 1.1 Å", "only the first pair of endings was started again, so the others' values aren't given", "another pair of endings tied with the first, in that ranking or in the potential's alone"], "bonding": "shortest distance across 2.34 Å (B–Nb, the film's atom first); contacts within 1.17 times their covalent radii and 0.7 Å of both atoms' shortest: B–Nb 6.3 per nm² at 2.34–2.62 Å, Pd–As 2.1 per nm² at 2.62 Å, Pd–Nb 23.1 per nm² at 2.66–3.13 Å", "structure": {"cell_A": [[3.454, 3.454, 0.0], [-6.907, 6.907, 0.0], [0.0, 0.0, 38.4]], "symbols": "As Nb As Nb As Nb As Nb As Nb As Nb As Nb As Nb As Nb As Nb As Nb As Nb As Nb As Nb As Nb As Nb Pd B Pd Pd Pd Pd B Pd Pd B Pd Pd Pd Pd B Pd Pd B Pd Pd Pd Pd B Pd Pd B Pd Pd Pd Pd B Pd Pd B Pd Pd Pd Pd B Pd Pd B Pd Pd Pd Pd B Pd", "substrate_atoms": 32, "positions_from_the_learned_potential_A": [[-1.73, 5.17, 7.62], [0.0, 6.9, 8.55], [-3.45, 5.17, 10.55], [-1.73, 3.45, 11.52], [-0.02, 6.9, 13.47], [-1.76, 5.16, 14.43], [-1.85, 6.86, 16.36], [-0.13, 5.11, 17.26], [-1.73, 8.63, 7.62], [-3.45, 6.9, 8.55], [-3.45, 8.63, 10.55], [-1.73, 6.9, 11.52], [-3.45, 6.92, 13.47], [-5.17, 5.19, 14.48], [-5.03, 6.99, 16.44], [-3.47, 4.98, 17.3], [-5.18, 8.63, 7.62], [-3.45, 10.35, 8.55], [0.0, 1.72, 10.55], [-5.18, 6.9, 11.52], [-6.88, 6.91, 13.48], [-5.15, 8.66, 14.45], [1.78, 3.53, 16.37], [-3.35, 8.83, 17.34], [1.72, 5.17, 7.62], [0.0, 3.45, 8.55], [0.0, 5.17, 10.55], [1.73, 3.45, 11.52], [-0.0, 3.44, 13.47], [1.72, 5.16, 14.38], [-1.79, 3.37, 16.31], [0.07, 1.8, 17.21], [-6.01, 6.14, 30.78], [0.52, 1.16, 30.47], [-3.57, 4.51, 30.37], [-0.66, 5.08, 30.23], [-1.29, 2.22, 30.27], [1.58, 2.88, 30.11], [-1.66, 6.84, 29.74], [-3.8, 7.31, 29.72], [0.18, 0.64, 28.55], [1.45, 4.59, 28.62], [-1.78, 8.53, 28.23], [-2.31, 5.68, 28.08], [0.44, 6.42, 28.1], [-0.23, 3.49, 27.93], [-4.15, 6.79, 27.67], [-4.62, 8.92, 27.45], [1.97, 4.79, 26.52], [-1.87, 3.52, 26.4], [-5.79, 6.76, 26.06], [-3.0, 7.32, 25.93], [-3.72, 4.59, 25.91], [-0.81, 5.26, 25.74], [-4.09, 9.16, 25.43], [0.61, 2.7, 25.29], [-2.11, 2.98, 24.37], [-0.86, 6.88, 24.23], [2.77, 3.88, 23.93], [-4.67, 7.99, 23.74], [-1.95, 8.73, 23.75], [-2.6, 5.83, 23.59], [0.38, 2.16, 23.29], [-0.04, 4.38, 23.15], [-0.33, 7.17, 22.19], [-4.22, 5.91, 22.09], [-1.23, 2.19, 21.76], [1.53, 2.73, 21.59], [-6.13, 6.91, 21.58], [-3.13, 7.6, 21.41], [0.5, 4.61, 21.14], [-1.68, 5.08, 21.04], [-4.46, 5.49, 19.94], [-3.21, 9.13, 19.84], [0.49, 6.24, 19.59], [-0.22, 3.38, 19.45], [2.55, 4.01, 19.34], [-5.05, 8.09, 19.29], [-1.96, 4.59, 19.06], [-2.17, 6.8, 18.91]], "relaxed_positions_A": [[-1.73, 5.17, 7.62], [0.0, 6.9, 8.55], [-3.45, 5.17, 10.55], [-1.73, 3.45, 11.52], [-0.02, 6.89, 13.47], [-1.75, 5.16, 14.43], [-1.83, 6.87, 16.4], [-0.09, 5.14, 17.31], [-1.73, 8.63, 7.62], [-3.45, 6.9, 8.55], [-3.45, 8.63, 10.55], [-1.73, 6.9, 11.52], [-3.45, 6.91, 13.48], [-5.17, 5.18, 14.47], [-5.06, 6.94, 16.48], [-3.46, 5.0, 17.36], [-5.18, 8.63, 7.62], [-3.45, 10.35, 8.55], [0.0, 1.72, 10.55], [-5.18, 6.9, 11.52], [-6.88, 6.9, 13.48], [-5.16, 8.64, 14.45], [1.78, 3.53, 16.41], [-3.39, 8.78, 17.41], [1.72, 5.17, 7.62], [0.0, 3.45, 8.55], [0.0, 5.17, 10.55], [1.73, 3.45, 11.52], [0.0, 3.44, 13.47], [1.72, 5.16, 14.39], [-1.75, 3.37, 16.34], [0.08, 1.79, 17.29], [-6.01, 6.12, 30.85], [0.53, 1.15, 30.55], [-3.57, 4.49, 30.45], [-0.66, 5.06, 30.31], [-1.29, 2.21, 30.35], [1.58, 2.86, 30.19], [-1.66, 6.82, 29.82], [-3.79, 7.3, 29.8], [0.19, 0.63, 28.62], [1.45, 4.57, 28.69], [-1.77, 8.51, 28.31], [-2.31, 5.67, 28.16], [0.44, 6.41, 28.18], [-0.22, 3.48, 28.01], [-4.15, 6.78, 27.74], [-4.62, 8.9, 27.53], [1.97, 4.78, 26.6], [-1.86, 3.51, 26.47], [-5.79, 6.75, 26.14], [-2.99, 7.3, 26.01], [-3.72, 4.58, 25.98], [-0.81, 5.25, 25.82], [-4.08, 9.15, 25.51], [0.61, 2.69, 25.37], [-2.1, 2.97, 24.45], [-0.86, 6.86, 24.31], [2.77, 3.86, 24.0], [-4.68, 7.97, 23.82], [-1.96, 8.71, 23.81], [-2.6, 5.82, 23.67], [0.36, 2.15, 23.36], [-0.03, 4.37, 23.22], [-0.33, 7.17, 22.27], [-4.23, 5.93, 22.18], [-1.22, 2.18, 21.83], [1.52, 2.73, 21.68], [-6.13, 6.89, 21.64], [-3.13, 7.59, 21.47], [0.5, 4.59, 21.2], [-1.66, 5.07, 21.11], [-4.45, 5.47, 20.02], [-3.2, 9.13, 19.86], [0.52, 6.24, 19.65], [-0.21, 3.38, 19.51], [2.53, 3.99, 19.4], [-5.08, 8.09, 19.4], [-1.93, 4.59, 19.08], [-2.15, 6.79, 19.0]], "largest_force_eV_per_A": 0.032}, "notes_on_the_results": {"warnings": ["Alone, the slab of NbAs has rearranged, moving an atom of Nb by 2.1 Å. Its bare levels are that slab's, and the work is measured against it.", "The new slab is one more start, and not a search of the face's reconstructions, and the second joined cell is one more placing. A lower joined cell would have a higher work, and could have another line-up and dipole. The comparison with measurements had each search's own bare slabs and joined cell, so it doesn't test a work that is found this way.", "The pairs of endings were ranked before this one was started again, and another could come first if it were too. The standard errors don't allow for that."]}, "run_times": ["structure search with the learned potential PET-MAD and D3 (80 atoms): 180 s on 16 vCPUs (Intel Xeon).", "r²SCAN+rVV10 relaxation of a slab in our DFT code, 7 runs (32 to 80 atoms): 57 to 355 s each on 16 vCPUs (Intel Xeon).", "r²SCAN+rVV10 single point of a slab in our DFT code, 7 runs (32 to 80 atoms): 45 to 427 s each on 16 vCPUs (Intel Xeon).", "r²SCAN+rVV10 single point of a slab in our DFT code, 2 runs (80 atoms): 113 to 220 s each on 16 vCPUs (AMD EPYC, Intel Xeon).", "r²SCAN+rVV10 single point of a slab in our DFT code, 3 runs (32 to 48 atoms): 54 to 94 s each on 8 vCPUs (AMD EPYC, Intel Xeon).", "r²SCAN+rVV10 relaxation of a slab in our DFT code, 2 runs (32 to 80 atoms): 81 to 531 s each on 8 vCPUs (AMD EPYC, Intel Xeon).", "search of a film's placings with the learned potential PET-MAD and D3 (80 atoms): 60 s on 16 vCPUs (AMD EPYC)."]}